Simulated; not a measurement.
{"material": "amorphous SiO₂/largely crystalline HfO₂ with an oxide layer of 50% Cs and 50% Hg", "family": "dipole layers between amorphous silica and largely crystalline hafnia", "design": {"dopant": "Hg", "codopant": "Cs", "share": 50}, "added_cations_1e14_per_cm2": {"Cs": 3.63, "Hg": 3.63}, "method": "Learned potentials made this structure. NEP89 quenched the two films, and PET-MAD relaxed them, and then, with every mass set to 25 u, melted the middle of the stack at 5000 K, held it at 3200 K for 4.5 ps, cooled it to 1400 K in 9 ps and then to 100 K, and relaxed it. r²SCAN at 500 eV (PAW, Γ point, dipole correction) then relaxed it for up to 12 steps, towards 0.12 eV/Å. Atoms tagged 0 stayed where the potentials put them, and those tagged 2 moved as one body. The undoped stacks' and crystalline oxides' values were calculated beforehand in the DFT code, with the same PAW files. A threshold shift is the vacuum step of a blank, which is the same stack with a layer of HfO₂, less this stack's.", "check_against_measurements": "This method missed its check: for six elements, differences between mean shifts were 0.32 V off, where 0.25 was allowed and predicting no change gives 0.44. That supports a large change's direction, and not its size. The other quantities are unchecked. No measured shift was compared for Cs. No measured shift was compared for Hg.", "limits": "There is no silicon channel, gate metal or fixed charge, and the layer was put at the interface by hand. The potentials have no explicit long-range electrostatics. PET-MAD's energies favour large dipoles more than r²SCAN's do, so it probably exaggerates differences between layers. The slab's free faces can set its gap. The melt's height is fixed by an assumed volume for each oxide, which the added thickness mostly repeats.", "note": "This is one small glass. Its step scatters from glass to glass by 0.6 to 1.2 V, depending on the layer, so only the mean of many is a prediction. A state's shares are as the DFT code divides it among the atoms, and another division would give other shares.", "zero_of_the_shifts": "The blank only adds HfO₂ to HfO₂, which should shift nothing, yet its vacuum step lies 0.26 ± 0.05 V from that of the stack with no layer, for an unknown cause. So the zero of these shifts is unsure by about that much, and those from the blank were mostly more negative than the measured ones.", "threshold_shift_of_all_cells_V": {"mean": -1.656, "standard_error": 0.107, "cells": 99, "mean_from_the_stack_with_no_layer": -1.392}, "r2SCAN": {"vacuum_step_hafnia_less_silica_eV": 0.583, "slab_gap_eV": 2.671, "highest_filled_state_shares": {"Si": 0.0, "O": 0.95, "Hf": 0.05, "Hg": 0.0, "Cs": 0.0}, "lowest_empty_state_shares": {"Si": 0.03, "O": 0.5, "Hf": 0.03, "Hg": 0.36, "Cs": 0.07}, "threshold_shift_V": -2.985, "largest_force_left_eV_per_angstrom": 0.104, "dopants": {"Cs": {"effective_coordination_number": 4.91, "oxygen_bond_angstrom": 3.083, "share_of_its_oxygens_on_Si": 0.57, "share_of_its_oxygens_on_Hf": 0.43}, "Hg": {"effective_coordination_number": 2.28, "oxygen_bond_angstrom": 2.015, "share_of_its_oxygens_on_Si": 0.5, "share_of_its_oxygens_on_Hf": 0.5}}, "Si_O_Si_bridges": 45, "oxygens_on_one_Si": 6, "O_O_bonds": 0}, "structure_from_the_learned_potentials": {"cell_angstrom": [10.5, 10.5, 30.0], "elements": "Si O O O O O Si Si Si O O Si O O O O Si O Si O O Si Si O O O Si O O Si O O Si Si O Si O Si O O Si Si Si O O O O O Si O O O O O O O O O Si O O O Si O Si O Si O O O Si O Hf Hf Hf O O O O O O O O O O O O Hf Hf Hf O O Hf Hf Hf O Hf Hf O Hf Hf O O O O O Hf O O O Hf Hf O Hf O O O Hf O Hf O O O O O O O O Hf O O O O O O Hf Hf Hf O Hf O O O O O Hg O O Hg Hg O Cs O Cs Hg Cs Cs O", "tags": "11100010111010010101100000010100011110001100100101010010101101101001010122221122211221111112112221212121112211112111221221111222221221212221112211111111111111", "positions_angstrom": [[10.024, 6.638, 10.972], [9.129, 5.604, 10.02], [4.174, 10.16, 9.831], [1.648, 9.165, 5.756], [3.771, 7.743, 5.378], [7.476, 1.032, 6.019], [2.719, 2.33, 12.393], [8.667, 5.42, 8.432], [8.159, 7.027, 13.54], [1.6, 1.197, 12.62], [5.785, 3.792, 11.236], [5.131, 8.196, 6.165], [10.374, 9.707, 12.622], [7.151, 5.95, 8.312], [3.136, 3.356, 7.321], [5.89, 6.494, 11.185], [9.757, 3.975, 6.41], [9.321, 6.828, 12.393], [4.71, 3.02, 7.293], [3.68, 2.168, 11.063], [1.818, 4.304, 9.492], [0.182, 9.459, 6.372], [2.316, 7.725, 6.074], [6.136, 0.165, 8.041], [9.752, 8.157, 6.035], [8.655, 4.036, 7.598], [6.038, 0.501, 6.482], [2.024, 9.382, 11.193], [9.465, 2.635, 5.605], [2.086, 4.828, 10.996], [4.958, 1.707, 6.355], [1.26, 6.576, 5.655], [10.224, 6.617, 6.22], [3.524, 9.039, 10.813], [3.768, 2.418, 13.624], [5.138, 2.527, 10.43], [7.059, 8.126, 12.828], [5.891, 5.716, 7.323], [1.317, 1.88, 8.623], [0.708, 3.971, 7.127], [5.78, 10.356, 9.596], [5.074, 5.203, 11.808], [0.189, 0.71, 8.782], [9.818, 6.382, 7.791], [10.282, 8.143, 10.407], [0.458, 9.828, 7.948], [9.933, 0.17, 5.656], [6.124, 1.195, 10.532], [9.016, 1.282, 6.372], [1.814, 3.67, 12.103], [6.062, 6.858, 6.149], [10.44, 0.301, 10.304], [9.345, 1.273, 7.993], [4.539, 5.926, 8.215], [3.52, 7.637, 10.017], [2.402, 7.455, 7.685], [8.586, 7.793, 14.904], [9.585, 5.311, 5.482], [0.402, 9.46, 11.13], [3.62, 5.243, 11.071], [4.741, 8.423, 7.736], [4.593, 8.759, 12.035], [0.502, 0.406, 13.602], [5.104, 2.772, 8.838], [6.036, 8.058, 11.578], [5.697, 9.625, 5.659], [1.774, 3.389, 8.192], [0.98, 5.97, 11.248], [5.662, 4.224, 6.724], [4.799, 5.237, 13.364], [3.788, 7.325, 8.491], [6.507, 9.058, 10.327], [4.388, 4.489, 24.182], [7.888, 9.742, 24.2], [6.138, 1.825, 23.085], [7.888, 0.71, 22.808], [2.624, 7.324, 20.964], [6.122, 9.865, 20.897], [6.139, 8.447, 24.569], [4.389, 3.236, 22.597], [7.891, 8.491, 22.615], [4.25, 4.874, 18.898], [7.965, 7.311, 18.986], [6.136, 5.636, 24.615], [6.134, 0.391, 24.621], [2.629, 9.849, 20.613], [6.176, 2.112, 20.999], [2.609, 6.017, 19.388], [4.404, 8.697, 20.467], [6.149, 6.032, 19.01], [6.122, 7.331, 20.845], [4.388, 0.709, 22.8], [9.65, 6.04, 19.408], [0.86, 3.402, 20.454], [4.387, 9.743, 24.197], [0.887, 0.71, 22.801], [0.888, 4.491, 24.188], [7.911, 3.477, 20.443], [4.39, 8.489, 22.614], [6.141, 0.791, 19.471], [7.886, 4.489, 24.186], [9.658, 4.607, 20.819], [2.638, 0.393, 24.618], [2.869, 0.924, 17.131], [9.381, 0.546, 17.052], [4.279, 7.361, 18.944], [2.639, 7.079, 23.094], [9.634, 3.197, 24.561], [7.71, 10.063, 18.939], [4.518, 10.101, 18.932], [4.39, 3.524, 20.457], [0.908, 8.712, 20.437], [9.641, 8.45, 24.571], [7.845, 8.681, 20.462], [9.604, 2.07, 20.898], [8.056, 4.827, 18.852], [7.888, 5.965, 22.802], [9.637, 1.828, 23.089], [0.861, 4.835, 18.898], [9.639, 7.08, 23.095], [2.64, 5.638, 24.615], [7.84, 2.071, 18.967], [9.664, 9.824, 20.55], [9.652, 7.336, 20.978], [2.63, 2.091, 20.893], [2.639, 3.198, 24.553], [0.883, 3.237, 22.603], [9.639, 0.392, 24.622], [2.638, 1.826, 23.084], [7.887, 3.237, 22.6], [6.102, 6.067, 17.031], [9.638, 5.638, 24.615], [0.889, 5.962, 22.801], [2.592, 4.6, 20.801], [0.888, 8.488, 22.613], [9.544, 0.78, 19.128], [0.888, 9.744, 24.196], [6.138, 7.08, 23.094], [6.136, 3.195, 24.554], [2.724, 0.873, 19.194], [4.477, 2.092, 19.054], [6.161, 4.592, 20.535], [4.389, 5.962, 22.797], [2.638, 8.45, 24.567], [0.832, 2.001, 18.982], [5.69, 5.529, 15.168], [0.961, 10.003, 18.721], [9.812, 1.324, 14.081], [3.272, 1.794, 15.444], [1.1, 9.928, 16.667], [7.668, 5.552, 13.848], [4.726, 8.706, 16.402], [1.481, 10.159, 14.682], [9.168, 3.286, 11.938], [8.858, 9.443, 15.983], [6.941, 0.614, 13.412], [9.233, 3.498, 16.297], [0.881, 7.307, 18.982]]}, "structure_after_r2SCAN": {"cell_angstrom": [10.5, 10.5, 30.0], "elements": "Si O O O O O Si Si Si O O Si O O O O Si O Si O O Si Si O O O Si O O Si O O Si Si O Si O Si O O Si Si Si O O O O O Si O O O O O O O O O Si O O O Si O Si O Si O O O Si O Hf Hf Hf O O O O O O O O O O O O Hf Hf Hf O O Hf Hf Hf O Hf Hf O Hf Hf O O O O O Hf O O O Hf Hf O Hf O O O Hf O Hf O O O O O O O O Hf O O O O O O Hf Hf Hf O Hf O O O O O Hg O O Hg Hg O Cs O Cs Hg Cs Cs O", "tags": "11100010111010010101100000010100011110001100100101010010101101101001010122221122211221111112112221212121112211112111221221111222221221212221112211111111111111", "positions_angstrom": [[10.017, 6.621, 10.983], [9.131, 5.591, 10.011], [4.154, 10.153, 9.82], [1.648, 9.165, 5.756], [3.771, 7.743, 5.378], [7.476, 1.032, 6.019], [2.728, 2.32, 12.409], [8.667, 5.42, 8.432], [8.098, 6.958, 13.519], [1.66, 1.139, 12.603], [5.792, 3.799, 11.215], [5.131, 8.196, 6.165], [10.353, 9.72, 12.619], [7.151, 5.95, 8.312], [3.136, 3.356, 7.321], [5.854, 6.49, 11.152], [9.757, 3.975, 6.41], [9.305, 6.754, 12.405], [4.71, 3.02, 7.293], [3.689, 2.176, 11.074], [1.793, 4.295, 9.49], [0.182, 9.459, 6.372], [2.316, 7.725, 6.074], [6.136, 0.165, 8.041], [9.752, 8.157, 6.035], [8.655, 4.036, 7.598], [6.038, 0.501, 6.482], [1.998, 9.349, 11.173], [9.465, 2.635, 5.605], [2.07, 4.806, 10.998], [4.958, 1.707, 6.355], [1.26, 6.576, 5.655], [10.224, 6.617, 6.22], [3.506, 9.035, 10.81], [3.737, 2.44, 13.66], [5.142, 2.523, 10.435], [7.064, 8.099, 12.782], [5.891, 5.716, 7.323], [1.317, 1.88, 8.623], [0.708, 3.971, 7.127], [5.764, 10.352, 9.596], [5.053, 5.195, 11.783], [0.189, 0.71, 8.782], [9.818, 6.382, 7.791], [10.24, 8.135, 10.429], [0.458, 9.828, 7.948], [9.933, 0.17, 5.656], [6.113, 1.185, 10.528], [9.016, 1.282, 6.372], [1.804, 3.648, 12.103], [6.062, 6.858, 6.149], [10.433, 0.29, 10.294], [9.345, 1.273, 7.993], [4.539, 5.926, 8.215], [3.511, 7.634, 10.01], [2.402, 7.455, 7.685], [8.556, 7.672, 14.885], [9.585, 5.311, 5.482], [0.379, 9.453, 11.135], [3.606, 5.219, 11.03], [4.741, 8.423, 7.736], [4.581, 8.752, 12.022], [0.552, 0.384, 13.602], [5.104, 2.772, 8.838], [6.017, 8.048, 11.557], [5.697, 9.625, 5.659], [1.774, 3.389, 8.192], [0.977, 5.962, 11.247], [5.662, 4.224, 6.724], [4.742, 5.224, 13.327], [3.788, 7.325, 8.491], [6.487, 9.044, 10.301], [4.3, 4.32, 24.137], [7.801, 9.572, 24.156], [6.05, 1.655, 23.041], [7.8, 0.54, 22.763], [2.538, 7.161, 20.912], [6.038, 9.695, 20.849], [6.052, 8.278, 24.525], [4.302, 3.067, 22.553], [7.804, 8.321, 22.57], [4.183, 4.71, 18.861], [7.896, 7.15, 18.936], [6.048, 5.467, 24.57], [6.047, 0.221, 24.577], [2.534, 9.69, 20.561], [6.088, 1.953, 20.95], [2.526, 5.846, 19.348], [4.312, 8.529, 20.423], [6.075, 5.859, 18.997], [6.035, 7.161, 20.773], [4.3, 0.539, 22.755], [9.564, 5.876, 19.372], [0.776, 3.238, 20.414], [4.3, 9.574, 24.152], [0.8, 0.541, 22.756], [0.8, 4.321, 24.143], [7.821, 3.308, 20.409], [4.303, 8.319, 22.569], [6.058, 0.621, 19.438], [7.799, 4.319, 24.141], [9.573, 4.441, 20.77], [2.55, 0.224, 24.573], [2.805, 0.788, 17.086], [9.293, 0.412, 17.018], [4.174, 7.202, 18.894], [2.552, 6.91, 23.05], [9.547, 3.028, 24.516], [7.639, 9.891, 18.898], [4.43, 9.935, 18.887], [4.308, 3.355, 20.42], [0.826, 8.532, 20.402], [9.553, 8.28, 24.526], [7.766, 8.51, 20.422], [9.521, 1.902, 20.845], [7.956, 4.662, 18.814], [7.801, 5.795, 22.757], [9.55, 1.658, 23.045], [0.773, 4.653, 18.841], [9.552, 6.911, 23.051], [2.552, 5.468, 24.57], [7.758, 1.902, 18.931], [9.589, 9.657, 20.521], [9.569, 7.169, 20.926], [2.547, 1.928, 20.838], [2.552, 3.028, 24.508], [0.796, 3.068, 22.559], [9.552, 0.223, 24.577], [2.55, 1.657, 23.039], [7.8, 3.068, 22.556], [6.03, 5.968, 16.99], [9.55, 5.468, 24.571], [0.802, 5.792, 22.757], [2.504, 4.435, 20.751], [0.801, 8.318, 22.569], [9.461, 0.608, 19.124], [0.8, 9.574, 24.152], [6.051, 6.91, 23.049], [6.049, 3.026, 24.51], [2.646, 0.715, 19.167], [4.395, 1.929, 19.008], [6.076, 4.433, 20.503], [4.302, 5.793, 22.752], [2.55, 8.28, 24.523], [0.747, 1.835, 18.932], [5.567, 5.441, 15.162], [0.865, 9.828, 18.666], [9.916, 1.361, 14.093], [3.23, 1.71, 15.445], [1.046, 9.782, 16.625], [7.524, 5.506, 13.744], [4.555, 8.58, 16.403], [1.488, 10.069, 14.655], [9.098, 3.538, 12.312], [8.776, 9.266, 16.055], [7.19, 0.521, 13.418], [9.423, 3.305, 16.456], [0.798, 7.135, 18.933]]}, "run_times": ["melt and quench of 2 cells with the learned potential PET-MAD, 64 runs (158 atoms): 2,548 to 8,130 s each on 4 vCPUs (AMD EPYC, Intel Xeon).", "r²SCAN relaxation, 119 runs (158 atoms): 164 to 1,508 s each on 16 vCPUs (AMD EPYC, Intel Xeon).", "HSE06 single point, 3 runs (158 atoms): 474 to 675 s each on 16 vCPUs (AMD EPYC)."]}